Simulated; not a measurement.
{"formula": "Ba2YCu3O7", "space_group": "Pmmm", "property": "the elastic constants, and the bulk, shear and Young's moduli", "method": {"name": "small strains, starting from the crystal as relaxed in r²SCAN+U (U = 3 eV on Cu)", "program": "our DFT code", "run_in": "r²SCAN+U", "as_run": ["Our DFT code strained the relaxed crystal, in r²SCAN+U."], "by_quantity": ["bulk modulus: r²SCAN+U, Hill's mean"], "in_general": "The cell is strained slightly along each independent direction, its atoms are relaxed, and the elastic constants are read from the stresses, in the ground state's own method and magnetic order. The moduli are Hill's means for a dense polycrystal at 0 K. They say how a perfect crystal gives at first, and nothing of when it yields or breaks. Our DFT code, VASP or ABINIT gives the forces and stresses, and our own scripts fit the constants to them. Outside our DFT code they also relax the atoms, and they correct VASP's stress for its cutoff."}, "notes": ["Our DFT code strained the relaxed crystal, in r²SCAN+U."], "values": {"bulk_modulus_in_GPa": 122, "shear_modulus_in_GPa": 64, "Young's_modulus_in_GPa": 163}, "structure": {"cell": {"a": 3.831, "b": 3.879, "c": 11.662}, "sites": [["Ba", "2q", 0, 0, 0.316], ["Y", "1a", 0, 0, 0], ["Cu", "1h", 0.5, 0.5, 0.5], ["Cu", "2t", 0.5, 0.5, 0.1446], ["O", "1d", 0.5, 0, 0.5], ["O", "2r", 0, 0.5, 0.1218], ["O", "2s", 0.5, 0, 0.1219], ["O", "2t", 0.5, 0.5, 0.3419]], "relaxed_in": "r²SCAN+U (U = 3 eV on Cu)", "starting_structure": "a measured one from the Crystallography Open Database"}, "notes_on_the_results": {"notes": ["Elastic constants in GPa (atoms relaxed under strains of about 2%, x along a and y in the plane of a and b): C₁₁ = 235, C₁₂ = 121, C₁₃ = 59.9, C₂₂ = 266, C₂₃ = 59.4, C₃₃ = 163, C₄₄ = 54.6, C₅₅ = 43.5, C₆₆ = 95.1.", "A polycrystal, by Hill's mean: bulk modulus 122 GPa, shear modulus 64.0 GPa, Young's modulus 163 GPa, Poisson's ratio 0.28."]}, "run_times": {"this_calculation": ["Our DFT code, r²SCAN+U relaxation in a fixed cell for the elastic constants, 7 runs (26 atoms, 605 k-points, spin-polarised): from 5.7 min (5 steps) to 22 min (6 steps) on 16 vCPUs (AMD EPYC), summing to 1.8 h."]}}